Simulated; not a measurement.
{"formula": "Zr2Pt9Sn", "space_group": "P4/mmm", "property": "Bader charges", "method": {"name": "r²SCAN, with Bader's analysis of the density", "program": "our DFT code", "known_error": "In our tests on over 100 crystals, our DFT code's and VASP's mean charges of an element differed by 0.01 e in the median, and by about 0.3 e at most, in perchlorates, where our DFT code's match a calculation with all the electrons."}, "notes": ["Sites are numbered by element in the order of the structure's list, and are given only where an element's atoms differ by 0.05 e or more.", "A Bader charge is not an oxidation state: in a salt it's usually smaller, and in an alloy it also counts how the atoms share the space.", "Our own script averages the atoms' charges, and gives any maximum of the density on a bond between two like atoms of a non-metal or metalloid to those atoms.", "Electrons between the atoms, as in an electride, count as an atom's unless the density has a maximum there.", "The values leave out spin–orbit coupling."], "structure": {"cell": {"a": 4.022, "c": 12.085}, "sites": [["Zr", "2g", 0, 0, 0.3335], ["Pt", "1c", 0.5, 0.5, 0], ["Pt", "2e", 0, 0.5, 0.5], ["Pt", "2h", 0.5, 0.5, 0.334], ["Pt", "4i", 0, 0.5, 0.1702], ["Sn", "1a", 0, 0, 0]], "relaxed_in": "r²SCAN", "starting_structure": "a calculated one from the Alexandria database"}, "values": {"mean_charges_e": {"Zr": 1.97, "Pt": -0.57, "Sn": 1.18}, "charges_of_unlike_sites_e": {"Pt1": -0.48, "Pt2": -0.65, "Pt3": -0.61, "Pt4": -0.53}, "mean_basin_volumes_Å3": {"Zr": 11.4, "Pt": 17.6, "Sn": 14.0}}, "ground_state": {"method": "r²SCAN", "program": "our DFT code", "energy_above_hull_meV_per_atom": 0, "magnetic_order": "none"}, "run_times": {"this_property": ["Our DFT code, r²SCAN single point with Bader charges (12 atoms, 432 k-points): 35 s on 4 vCPUs (AMD EPYC)."]}}